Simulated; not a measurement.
{"fragment": "CHOH", "formula": "CH2O", "covered_by": "CO*, 10 in the cell, or 9.0 a nm²", "face": "Mo(321)", "about": "Part of a network of reactions for the thermal atomic layer deposition of Mo on itself. The slab was cut from the crystal at rev-vdW-DF2's lattice (a = 3.149 Å), and is 8.2 Å thick, with its lowest 45% of atoms held. It has narrow (110) terraces, between close-packed steps. In rev-vdW-DF2's tests of this slab with Cl, CO and an adatom, a finer k-mesh than the energies' moved an energy of adsorption by up to 0.02 eV (0.9%), a wider cell (where the site was the same) by 0.010 eV (0.5%), and more held layers by 0.007 eV (0.4%), where the percentages are of those energies' mean size.", "method": "Plane-wave PAW DFT in our DFT code. rev-vdW-DF2 made the structures and vibrations, from starts that learned potentials proposed, and r²SCAN+rVV10, optB88-vdW and RPBE are single points on those structures. optB88-vdW is close kin to rev-vdW-DF2, so their agreement shows little. RPBE has no dispersion, so it binds large fragments too weakly, to the slab and to each other. A star marks what is adsorbed. Energies are electronic, with no zero-point energy unless they say so. PET-MAD ran with D3 dispersion. The slab is Mo66, with its lowest 30 atoms held, in a cell of 1.11 nm² by 25 Å, with a dipole correction. Its k-mesh is 2×2 shifted for structures and 3×3 for energies, which are extrapolated from a Gaussian smearing of 0.2 eV. Each energy had a search for lower electronic states. rev-vdW-DF2's also tested for a magnet, and the other methods have spin only where it found one. In a bond or a structure the slab's atoms are marked (s) and the layer's (l), and z is from the slab's highest atom under the layer alone. Atoms count as bonded within 1.22 times the sum of their covalent radii plus 0.1 Å, and hollows of different stacking aren't told apart. Wavenumbers are with the slab held still, so by the reduced mass the stretch of a bond to one of its atoms is too low, by up to about half where that atom is much the lighter. The layer is held still too, so the stretch of a heavy atom's bond to one of its light atoms can be several times too low. The layer's copies are spectators, and whatever the equation names is added to them. Every structure has that same count, which stay whole on the slab but are arranged anew, and its energy is taken against the layer alone, as its own search arranged it, which needn't be the lowest way. What is added can squeeze the spectators into the rest of a small cell, which can cost more than on a wide face at this coverage. Only a metal atom that is added, bare or in a complex, may bond to spectators, and not if one of its ligands is their like. Any other bond to one counts as another species, and so as another step. Whether such a layer would form, or last at a process's temperature, isn't tested here.", "the_layer_alone_in_rev-vdW-DF2": {"copies_by_their_bonds": {"C to 4 Mo; O to 1 Mo": 3, "C to 3 Mo; O to 2 Mo": 2, "C to 1 Mo": 2, "C to 2 Mo; O to 1 Mo": 1, "C to 3 Mo": 1, "C to 3 Mo; O to 1 Mo": 1}}, "known_errors": ["Against 9 binding energies of H, O and small molecules on Ru, Rh and Ir, derived from measurements, the mean absolute error was 0.33 eV (29% of the mean size) in rev-vdW-DF2, 0.49 (43%) in r²SCAN+rVV10, 0.33 (29%) in optB88-vdW and 0.29 (25%) in RPBE. In rev-vdW-DF2, all of them were too strong. RPBE's error is mostly that of NH₃ and two alkanes, which it binds too weakly or not at all. In rev-vdW-DF2, 7 differences between them of over 0.2 eV (0.61 on average) were 25% off, and 100% had the right sign. So rev-vdW-DF2 missed our pass mark (0.2 eV and 25%, with differences under 50% off and 85% right in sign). Trends between faces are barely tested. No measured case had a halogen, a precursor or a large ligand, or was on Mo or a compound.", "That check is of clean faces. Among spectators only two values were checked, water's binding among O on Ru and CO's barrier to burning among O on Rh (with 0.44 of a layer, against the measured 0.5), and the mean absolute error was 0.18 eV (20% of the mean size) in rev-vdW-DF2, 0.33 (37%) in r²SCAN+rVV10, 0.18 (21%) in optB88-vdW and 0.27 (30%) in RPBE. These are too few for a pass.", "A lower arrangement may exist. A fragment that is no step's reactant has seldom had such a start.", "Of 161 random states and tops on covered faces, a search twice as long from another seed found one lower by over 0.1 eV for 29 (18%), by 1.12 eV at most, and only a higher one for 25. It found one for 1 of the 2 that had none.", "In 14 random cases with no spin in the narrower cells, VASP's r²SCAN+rVV10 gave the saddles' heights over their two ends within 0.008 eV of this program's on average (1.0% of their mean size), and 0.04 eV at worst."], "search": "The learned potential PET-MAD relaxed 68 starts, and then 32 changes to the lowest. Some were set aside, as it bonded to a spectator (3 starts); a spectator rose out of contact with the slab (1 start). Another learned potential relaxed the lowest again. DFT relaxed 5 of the proposed structures.", "reaction": "CH4(g) + H2O(g) → CHOH* + 2 H2(g)", "its_energy_eV": {"covered": {"rev-vdW-DF2": 1.29, "r²SCAN+rVV10": 1.4, "optB88-vdW": 1.25, "RPBE": 2.24, "range": "0.99 eV, 64% of their mean size (0.15 eV without RPBE)", "signs": "agree"}, "clean": {"rev-vdW-DF2": 0.91, "r²SCAN+rVV10": 1.03, "optB88-vdW": 0.93, "RPBE": 1.73}}, "rise_from_the_clean_face_eV": {"rev-vdW-DF2": 0.38, "r²SCAN+rVV10": 0.38, "optB88-vdW": 0.32, "RPBE": 0.5, "range": "0.18 eV, 46% of their mean size (0.06 eV without RPBE)", "signs": "agree"}, "in_rev-vdW-DF2": {"bonded": "C to 3 Mo; O to 2 Mo", "bonded_on_the_clean_face": "C to 3 Mo; O to 1 Mo", "bonds_to_the_slab_Å": {"C1–Mo(s)": [2.11, 2.31, 2.44], "O3–Mo(s)": [2.18, 2.44]}, "own_bonds_Å": {"C1–H2": 1.1, "C1–O3": 1.51, "O3–H4": 0.98}, "bader_charge_e": -0.62, "bader_charges_e": {"C1": -0.27, "H2": 0.1, "O3": -1.06, "H4": 0.6}, "work_function_eV": {"the_layer_alone": 5.98, "with_it": 5.45}, "wavenumbers_cm-1": "142 227 299 372 513 553 640 731 1016 1235 2985 3481", "to_the_nearest_spectators_Å": ["C1–C(l) 2.92", "C1–C(l) 2.94", "O3–O(l) 3.02"], "structure_Å": "C1 0.00 0.00 0.79; H2 -0.17 -0.76 1.57; O3 0.58 1.22 1.47; H4 0.92 1.07 2.38; Mo(s) 0.91 -1.40 -0.99; Mo(s) -1.10 0.47 -0.94; Mo(s) 1.81 0.93 -0.30; Mo(s) -0.05 2.97 -0.11; C(l) -2.68 -0.70 -0.13; C(l) -0.65 -2.69 -0.18; O(l) -1.49 3.41 1.54"}, "run_times": ["a search for a fragment's layers with the learned potential PET-MAD (110 atoms): 4,876 s on 16 vCPUs (AMD EPYC).", "anneals by molecular dynamics, and relaxations with a learned potential, and not DFT (86 atoms): 76 s on one shared H100.", "relaxations with a learned potential, and not DFT, 2 runs (86 to 90 atoms): 1 s each on one shared H100.", "rev-vdW-DF2 relaxation of a slab in our DFT code, 10 runs (86 to 90 atoms): 103 to 327 s each on 16 vCPUs (AMD EPYC, Intel Xeon).", "rev-vdW-DF2 single point on a slab in our DFT code, with a search for lower electronic states, 4 runs (86 to 90 atoms): 34 to 885 s each on 16 vCPUs (AMD EPYC, Intel Xeon).", "a search for a fragment's poses with the learned potential PET-MAD (70 atoms): 116 s on 16 vCPUs (AMD EPYC).", "a search for a fragment's poses among spectators with the learned potential PET-MAD (90 atoms): 311 s on 16 vCPUs (AMD EPYC).", "r²SCAN+rVV10 single point on a slab in our DFT code, with a search for lower electronic states, 2 runs (86 to 90 atoms): 206 to 343 s each on 16 vCPUs (AMD EPYC, Intel Xeon).", "optB88-vdW single point on a slab in our DFT code, with a search for lower electronic states, 2 runs (86 to 90 atoms): 91 to 93 s each on 16 vCPUs (AMD EPYC, Intel Xeon).", "RPBE single point on a slab in our DFT code, with a search for lower electronic states, 2 runs (86 to 90 atoms): 48 to 72 s each on 16 vCPUs (AMD EPYC).", "rev-vdW-DF2 force constants of an adsorbate by finite differences in our DFT code (90 atoms): 849 s on 16 vCPUs (Intel Xeon)."]}